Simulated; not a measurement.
{"formula": "CrSeBr", "space_group": "Pmmn", "property": "Bader charges", "method": {"name": "r²SCAN+rVV10, with Bader's analysis of the density", "program": "our DFT code", "known_error": "In our tests on over 100 crystals, our DFT code's and VASP's mean charges of an element differed by 0.01 e in the median, and by about 0.3 e at most, in perchlorates, where our DFT code's match a calculation with all the electrons."}, "notes": ["A Bader charge is not an oxidation state: in a salt it's usually smaller, and in an alloy it also counts how the atoms share the space.", "Our own script averages the atoms' charges, and gives any maximum of the density on a bond between two like atoms of a non-metal or metalloid to those atoms.", "The remaining notes are on the crystal's structure and ground state.", "Without a U, the gap in r²SCAN+rVV10 of a compound with moments on an open d shell can be several times too narrow.", "r²SCAN+rVV10 can choose the wrong magnetic order, or give one to a crystal that really has none."], "caution": "The crystal's structure or ground state is in some doubt; see the notes after the results.", "values": {"mean_charges_e": {"Cr": 1.33, "Se": -0.79, "Br": -0.54}, "mean_basin_volumes_Å3": {"Cr": 10.5, "Se": 26.7, "Br": 33.6}}, "structure": {"origin_choice": 2, "cell": {"a": 3.613, "b": 5.032, "c": 7.791}, "sites": [["Cr", "2a", 0.25, 0.25, 0.1367], ["Se", "2b", 0.25, 0.75, 0.0866], ["Br", "2b", 0.25, 0.75, 0.639]], "relaxed_in": "r²SCAN+rVV10", "starting_structure": "a calculated one, made by putting other elements into a structure from the Materials Project or the Crystallography Open Database and relaxing it with the learned potential PET-OMat"}, "ground_state": {"method": "r²SCAN+rVV10", "program": "our DFT code", "energy_above_hull_meV_per_atom": 9, "magnetic_order": "ferromagnetic", "kind_of_order_is_decided_in_this_method": false}, "notes_on_the_results": {"notes": ["The remaining notes are on the crystal's structure and ground state.", "The crystal lies 9 meV per atom above another structure of this formula, one from our own calculations in space group P3m1.", "The magnetic order is undecided, since the lowest states are too close to rank with confidence.", "The gap depends on the order: in r²SCAN+rVV10 and on the same k-points, another state, with opposed spins and no net moment, has a gap that is 0.15 eV wider."]}, "run_times": {"this_property": ["Our DFT code, r²SCAN+rVV10 single point with Bader charges (6 atoms, 280 k-points, spin-polarised): 39 s on 4 vCPUs (Intel Xeon)."]}}